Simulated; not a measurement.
{"formula": "Ag2MgSiSe3S", "space_group": "Cm", "property": "point defect", "of": {"defect": "F on S's site"}, "method": {"name": "r²SCAN supercell at one k-point, searched from several starting structures in PBEsol, corrected for its size, and set against HSE06's band edges", "program": "VASP 6.6.1, with our DFT code for the band edges and the permittivity, and pydefect 0.10.1 for the correction", "known_error": "Twenty donors' levels were 0.15 eV from measured ones on average, but the seven deeper than 0.1 eV were 0.4 off and the worst 1.4; formation energies were 0.5 eV off for Schottky and Frenkel pairs, nearly all in halides, and a like calculation of neutral oxygen vacancies was 0.8 eV off."}, "notes": ["Charges from +1 to −1 were calculated, in a supercell of 48 atoms whose images lie 10.8 Å apart. There, at one mean-value k-point, away from Γ, VASP relaxed eleven defect structures with PBEsol, and then, with r²SCAN, the best at each charge that the defect held. A relaxation stops, often at its first step in the second functional, once it is predicted to gain under 4 meV more in the first or 8 meV in the second, and that gain is counted. One that runs out of steps may have up to 50 meV left. The size correction (after Kumagai and Oba) uses a static permittivity of 8.3 to 8.6 by axis.", "Only the nearest neighbours are listed, so longer bonds may be left out.", "The remaining notes are on the crystal's structure and ground state.", "r²SCAN puts Cu's and Ag's filled d levels too high, so such a compound's gap is typically 0.6 to 1.1 eV too narrow, and can close."], "caution": "Some of these results are doubtful; see the notes after them.", "values": {"host_band_gap_eV": 1.9, "stable_charges": [1, -1], "transition_levels": [{"charges": "+1/-1", "above_valence_band_eV": 1.19, "below_conduction_band_eV": 0.72}], "formation_energy_with_fermi_level_at_valence_band_top_eV": {"+1": 0.75, "-1": 3.12}, "formation_energy_with_fermi_level_in_mid_gap_eV": 1.7, "growth_for_these_energies": {"favours_the_defect": "most", "chemical_potentials_from_elements_at_0_K_eV": {"F": -4.52, "S": -0.96}, "in_equilibrium_with": ["the phases into which the crystal would decompose, in its place", "elemental Ag", "solid Ag₈SiSe₆ from Alexandria", "solid Mg₂SiS₄ from the Materials Project", "solid SiSe₂ (structure by analogy)", "solid MgF₂ from the Materials Project"]}}, "structure": {"cell": {"a": 7.998, "b": 8.095, "c": 7.183, "beta": 123.52}, "sites": [["Ag", "4b", 0, 0.2327, 0], ["Mg", "2a", 0.4898, 0, 0.482], ["Si", "2a", 1.0006, 0, 0.4858], ["Se", "2a", 0.6573, 0, 0.2548], ["Se", "4b", 0.1082, 0.2273, 0.7121], ["S", "2a", 0.1167, 0, 0.2787]], "relaxed_in": "r²SCAN", "starting_structure": "a calculated one from the Open Quantum Materials Database"}, "ground_state": {"method": "r²SCAN", "program": "our DFT code", "energy_above_hull_meV_per_atom": 54, "magnetic_order": "none"}, "notes_on_the_results": {"notes": ["Aligned by the mean electrostatic potential, HSE06's valence-band top lies 0.41 eV below r²SCAN's, and its conduction-band bottom 0.16 eV above r²SCAN's, whose gap is 1.34 eV with the supercell's settings. Unless it is said below, a deep level stays put while those edges move, so its depth changes by that edge's shift.", "The level (+1/−1) takes more than one electron at once (negative U), and there the charge 0 lies 0.67 eV higher with its electron self-trapped (and its self-interaction taken out).", "At a charge of +1, it has 1 Si at 1.71 Å and 1 Mg at 2.13 Å, where S had 1 Si at 2.15 Å, 1 Mg at 2.49 Å and 2 Ag at 2.52 Å (of which 2 Ag are now 4.03 Å away), and lies 0.9 Å off the site, and 2 Ag atoms have moved 0.9 Å away from the defect's site. At a charge of −1, it has 1 Mg at 1.82 Å and 2 Ag at 2.46 to 2.51 Å, where S had 1 Si at 2.15 Å, 1 Mg at 2.49 Å and 2 Ag at 2.52 Å (of which 1 Si is now 3.55 Å away), and lies 1.4 Å off the site, and one Ag atom has moved 1.3 Å towards the defect's site.", "These energies put the crystal 54 meV per atom above its competing phases of other formulas, so it is taken as level with them, which narrows the chemical potentials' range or fixes them.", "These further numbers aren't settled. The distortion that traps the electron costs 1.15 eV, so that its light would peak at 0.71 eV.", "With the Fermi level at the valence-band top, the formation energy is 2.60 eV at a charge of 0. By these runs that charge is never stable.", "F₂ is taken as no richer than at 1000 K and 1 bar, and all else is at 0 K. No growth is in equilibrium with so unstable a crystal. Its own atoms' chemical potentials are on average 0.05 eV higher than those that are used, and one element's may be many times that, which would shift the formation energies, but not the levels."]}, "run_times": {"this_property": ["Our DFT code, r²SCAN single point (8 atoms, 60 k-points): 12 s on 4 vCPUs (AMD EPYC).", "Our DFT code, HSE06 single point with band energies (8 atoms, 75 k-points, bands at 1 k-point): 1.7 min on 16 vCPUs (AMD EPYC).", "Our DFT code, r²SCAN single point with band energies (8 atoms, 100 k-points, bands at 4 k-points): 18 s on 4 vCPUs (AMD EPYC).", "Our DFT code, r²SCAN DFPT Γ-point phonons, permittivity and Born charges with their ground state (8 atoms, 128 k-points, further k-points of its own for the field's response): 88 s on 16 vCPUs (AMD EPYC).", "pydefect, finite-size charge corrections, 13 runs: 3 to 4 s each on 4 vCPUs (AMD EPYC), summing to 41 s.", "Its runs, timed or not, include those on the perfect crystal, and any on an element, but not those behind its hull of competing phases."]}}